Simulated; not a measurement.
{"formula": "La2Au6Ge3", "space_group": "P-62m", "property": "band gap", "method": {"name": "HSE06, without phonons or spin–orbit coupling", "program": "dft", "known_error": "In our tests HSE06 closed several narrow gaps, of up to 0.3 eV, and an optical one of 0.75 eV. A zero can also be false where the real crystal has a lower symmetry."}, "values": {"band_gap_eV": 0.0, "band_gap_with_spin_orbit_eV": null}, "structure": {"cell": {"a": 7.796, "c": 4.483}, "sites": [["La", "2c", "1/3", "2/3", 0], ["Au", "3f", 0.2078, 0, 0], ["Au", "3g", 0.6767, 0, 0.5], ["Ge", "3g", 0.3527, 0, 0.5]], "relaxed_in": "r²SCAN", "starting_structure": "a calculated one from the Alexandria database"}, "ground_state": {"method": "r²SCAN", "program": "dft", "energy_above_hull_meV_per_atom": 18, "band_gap_eV": 0.0, "band_gap_with_spin_orbit_eV": 0.0, "magnetic_order": "none"}, "notes_on_the_results": {"notes": ["HSE06 with spin–orbit coupling wasn't run, since so plain a metal would have no gap with it either."]}, "run_times": {"this_property": ["HSE06 single point with band energies (11 atoms, 96 k-points, bands at 7 k-points): 84 s on 16 vCPUs (AMD EPYC)."]}}